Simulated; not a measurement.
{"formula": "Cs4PoS", "space_group": "P4/mmm", "property": "relaxed structure and formation energy", "method": {"name": "r²SCAN+rVV10", "program": "our DFT code", "known_error": "On compounds with a large volume per atom in our tests, it missed measured formation enthalpies by 0.06 eV per atom and volumes by 1.7% on average."}, "notes": ["A learned potential took the relaxation's first steps, and DFT finished it. No distortion of lower symmetry was looked for, except any that an order of spins or orbitals brings, so the crystal may be unstable against one.", "The values with spin–orbit coupling rest on a further run, with no atom moved. All the others leave it out. In our tests on six compounds, our DFT code and VASP differed by 0.01 eV per atom on average in the coupling's effect on the formation energy.", "The hull is built from a list of measured and predicted phases of these elements, in the same method. Most of those were relaxed by a learned potential and then loosely by DFT, which in a few left the potential's cell as it was.", "Without spin–orbit coupling, which lowers free atoms of Tl, Pb, Bi and Po, the cohesive energy is too high.", "The density takes Po's mass number as 209.", "Our list of phases has no other structure of this formula, so none was compared.", "Nearly all the compounds of Po from which the hull is built are copies of like elements' compounds, so a missing competing phase is likelier than usual.", "Polonium has no stable isotope, so this crystal is radioactive.", "Without spin–orbit coupling, the gap in r²SCAN+rVV10 of a compound of Pb, Bi or Po can be far wider than the real one, as it is in PbTe and Bi₂Te₃.", "With spin–orbit coupling a gap in r²SCAN+rVV10 is usually too narrow, so it needn't be nearer the real one than the gap without."], "values": {"formation_energy_eV_per_atom": -1.164, "energy_above_hull_meV_per_atom": 43, "cohesive_energy_eV_per_atom": 2.6, "band_gap_eV": 1.77, "gap_is_direct": true, "least_direct_gap_eV": 1.77, "density_g_per_cm3": 4.12, "volume_Å3_per_atom": 51.93, "magnetic_order": "none", "formation_energy_with_spin_orbit_eV_per_atom": -1.135, "band_gap_with_spin_orbit_eV": 1.37, "least_direct_gap_with_spin_orbit_eV": 1.37, "dimensions_of_bonding": 3, "is_polar": false, "nearest_neighbours_Å": {"Cs–S": 3.58, "Cs–Po": 3.83}, "neighbours": {"Cs": "2 S at 3.58 Å and 2 Po at 3.83 Å", "Po": "8 Cs at 3.83 Å [cube]", "S": "8 Cs at 3.58 Å [SCs₈ cube]"}, "shortest_distances_of_other_pairs_Å": {"Cs–Cs": 3.94}, "lowest_mixture_of_other_formulas": [{"formula": "Cs2Po", "space_group": "P6_3/mmc", "share_of_atoms": 0.5, "formation_energy_eV_per_atom": -1.135, "structure_is_by_analogy": true}, {"formula": "Cs2S", "space_group": "Pnma", "share_of_atoms": 0.5, "formation_energy_eV_per_atom": -1.279, "structure_is_from": "the Materials Project"}], "energy_above_that_mixture_meV_per_atom": 43}, "structure": {"cell": {"a": 5.968, "c": 8.748}, "sites": [["Cs", "4i", 0, 0.5, 0.2747], ["Po", "1a", 0, 0, 0], ["S", "1d", 0.5, 0.5, 0.5]], "relaxed_in": "r²SCAN+rVV10", "before_relaxation": {"source": "a guess, made by putting other elements into another crystal's structure, with its cell estimated from like compounds, by learned potentials and a fit to DFT's volumes", "space_group": "P4/mmm", "cell": {"a": 6.056, "c": 8.752}, "sites": [["Cs", "4i", 0, 0.5, 0.2718], ["Po", "1a", 0, 0, 0], ["S", "1d", 0.5, 0.5, 0.5]]}}, "notes_on_the_results": {"notes": ["The formation energy is relative to bcc Cs, simple cubic Po and orthorhombic S₈.", "The relaxed crystal is itself among the listed phases, one built by analogy with a form of Cs₄TeS.", "No moments survive from a start with parallel spins.", "The band gap is direct, at Γ."]}, "run_times": {"relaxation_and_ground_state": ["The learned potential PET-MAD, first guess at the structure, which DFT may not use (6 atoms): 14 s on 4 vCPUs (AMD EPYC).", "Our DFT code, r²SCAN+rVV10 single point, 2 runs (6 atoms, 36 k-points): 13 s and 37 s (spin-polarised) on 4 vCPUs (Intel Xeon).", "Our DFT code, r²SCAN+rVV10 relaxation (6 atoms, 36 k-points, 11 steps): 2.2 min on 4 vCPUs (Intel Xeon).", "Our DFT code, r²SCAN+rVV10 relaxation (6 atoms, 150 k-points, 2 steps): 12 s on 16 vCPUs (Intel Xeon).", "Our DFT code, r²SCAN+rVV10 single point with band energies, 2 runs (6 atoms, 36 k-points): 15 s (bands at 5 k-points) and 28 s (bands at 64 k-points) on 4 vCPUs (Intel Xeon).", "Our DFT code, r²SCAN+rVV10+SOC single point with band energies, 2 runs (6 atoms, 36 k-points): 25 s (bands at 9 k-points) and 60 s (with a search for the band edges over many further k-points) on 16 vCPUs (Intel Xeon).", "Together these used 42 vCPU-minutes."]}}